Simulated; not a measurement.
{"formula": "MnIrS3", "space_group": "R-3", "property": "magnetic moments under pressure", "method": {"name": "r²SCAN, from cells of slightly less and more volume with the shape and atoms relaxed, at 0 K", "program": "dft", "known_error": "In our tests of r²SCAN on three strongly magnetic metals, the net moment's fall with pressure was within 12% of the measured one in two of them, but three times too small in YFe₂, and in 29 crystals whose d ln m/d ln V was 1 or more, another meta-GGA found no magnetic order in half, and typically differed by a factor of two in the rest."}, "notes": ["The values leave out spin–orbit coupling.", "The remaining notes are on the crystal's structure and ground state.", "Without a U, r²SCAN can turn an insulating sulfide or selenide with moments into a metal, as r²SCAN did GaV₄S₈ in our tests, though most such metals had no gap in HSE06 either.", "r²SCAN can give a metal moments that are too large, or that the real one lacks, and can choose the wrong order."], "caution": "The crystal's structure or ground state is in some doubt; see the notes after the results.", "structure": {"cell": {"a": 6.134, "c": 16.032}, "sites": [["Mn", "6c", 0, 0, 0.1453], ["Ir", "6c", 0, 0, 0.3436], ["S", "18f", 0.0152, 0.3135, 0.2523]], "relaxed_in": "r²SCAN", "starting_structure": "a calculated one from the Alexandria database"}, "values": {"log_moment_slope_with_log_volume": 0.81, "hydrostatic_bulk_modulus_GPa": 101}, "ground_state": {"method": "r²SCAN", "program": "dft", "energy_above_hull_meV_per_atom": 106, "magnetic_order": "ferromagnetic"}, "notes_on_the_results": {"notes": ["With 2% less and more volume (steps of 0.02 in ln V), and the shape and atoms relaxed, in the same magnetic order, the pressure changes by +2.12 and −1.94 GPa, which is a bulk modulus of 101 GPa. Each 1% of volume changes a by 0.22% and c by 0.57%.", "The integral of the spin density's size, which is 0.91 μB per atom, changes by −1.55% when squeezed and by +1.67% when stretched, so d ln m/d ln V is 0.81. The net moment doesn't change.", "The remaining notes are on the crystal's structure and ground state.", "The Mn ions lie on a symmetry axis and, by a rough count from the net moment, may have their d level partly filled, and no run started from a Jahn–Teller distortion that alternates from ion to ion. So r²SCAN could have missed a gap that needs such a distortion, or an order of the orbitals or charges."]}, "run_times": {"this_property": ["r²SCAN relaxation in a fixed cell, 5 runs (10 atoms, 8×8×8 k-mesh, spin-polarised): from 14 s (1 step) to 32 s (5 steps) on 16 vCPUs (AMD EPYC), summing to 1.8 min."]}}